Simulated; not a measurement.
{"formula": "La3Ni2IrZn3", "space_group": "P-62m", "property": "optical response and colour of a metal", "method": {"name": "r²SCAN", "program": "dft", "known_error": "In our tests on 21 metals, its reflectance near 633 nm missed the measured one by 4 percentage points in the median, but by 19 to 28 in copper, TiN and AuAl₂, and in an earlier test by 38 in VN."}, "notes": ["The spectrum is that of independent particles, without local fields or spin–orbit coupling. The free electrons' damping isn't calculated, but taken as 0.1 eV. The transitions between bands are smeared by 0.1 eV, and their lifetimes, which would smooth peaks and dips, are left out.", "A reflectance is a flat surface's at normal incidence, and the colour is that of its mirror reflection in daylight. They and ε are means over polarisations. The film is free-standing and has that mean ε, and the sunlight is AM1.5G. The sphere is far smaller than the wavelength, and a value for a range is a mean over photon energy.", "r²SCAN misplaces the f levels of La, so the transitions from or to them are unreliable.", "The lowest plasmon is taken as the first energy at which ε₁ rises through zero with an ε₂ under 2, or under 5 if that zero is sharp. The strongest peak of energy loss can lie far higher. Over 8 eV ε₁ often grazes zero, so the plasmon can be many eV wide, and another zero could have counted. Its energy hasn't been tested against measurement."], "structure": {"cell": {"a": 7.249, "c": 4.001}, "sites": [["La", "3f", 0.4169, 0, 0], ["Ni", "2d", "1/3", "2/3", 0.5], ["Ir", "1a", 0, 0, 0], ["Zn", "3g", 0.7668, 0, 0.5]], "relaxed_in": "r²SCAN", "starting_structure": "a calculated one from the Open Quantum Materials Database"}, "values": {"unscreened_plasma_energy_of_free_electrons_eV": 3.4, "least_unscreened_plasma_energy_over_polarisations_eV": 3.21, "polarisation_of_plasmon_and_onset": "along c", "lowest_plasmon_eV": 12.31, "interband_onset_eV": null, "reflectance_percent": {"450 nm": 53, "550 nm": 53, "633 nm": 59, "650 nm": 60}, "permittivity_at_633_nm": {"ε1": -6.1, "ε2": 17}, "interband_ε2": {"0.5 eV": 90, "0.75 eV": 54, "1 eV": 48, "1.25 eV": 35, "1.5 eV": 26, "2 eV": 16, "3 eV": 13, "5 eV": 7.1}, "plasmonic_quality_−ε1/ε2_at_633_nm": 0.36, "colour_CIELAB": {"L*": 79, "a*": 4, "b*": 2, "C*": 4}, "sunlight_absorbed_by_an_opaque_piece_percent": 37, "daylight_through_a_10_nm_film_percent": 28, "width_of_hyperbolic_range_eV": 0.0, "absorption_of_a_small_sphere_in_water_um2_per_um3": {"400 to 700 nm": 18, "700 to 1350 nm": 4.5}, "mean_interband_ε2_from_800_to_2500_nm": 46}, "ground_state": {"method": "r²SCAN", "program": "dft", "energy_above_hull_meV_per_atom": 65, "magnetic_order": "none"}, "notes_on_the_results": {"notes": ["The free electrons' plasma energy is 3.40 eV (3.2 across c and 3.8 along c). The plasmon is given for light polarised along c, where the crystal conducts best. That polarisation's ε₁ first rises through zero at 0.88 eV, but with an ε₂ of 43 that is too damped to count as a plasmon. The lowest zero that is sharp, or has little loss, is the plasmon at 12.31 eV.", "For light polarised along c, the ε₂ of the transitions between bands is already over 1 at 0.3 eV, the lowest energy that is looked at, so no onset is given. A clear window, in which it stays under 1 just above the plasmon, is looked for only where the plasmon lies under 5 eV.", "At 633 nm, depending on the polarisation, it reflects 58% across c and 62% along c, a contrast of 4 points.", "The absorption of a small sphere of it in water has no strong, clear peak between 0.5 and 5 eV, but rises to 74 μm² per μm³ by 5 eV. The sphere's plasmon needs ε₁ near −3.5 and a small ε₂.", "From 0.89 eV to 1.02 eV, ε₁ is negative for one polarisation and positive for another. But to count as hyperbolic it has to be larger in size than ε₂ in both, and no such range is 0.05 eV wide. Within that stretch it comes nearest at 0.96 eV, where ε is −18 + 52i across c and 2.0 + 46i along c."]}, "run_times": {"this_property": ["r²SCAN single point with independent-particle optics (9 atoms, 396 k-points, 167 bands, k·p interpolation between the k-points): 1.9 min on 4 vCPUs (AMD EPYC)."]}}